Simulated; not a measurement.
{"material": "amorphous Zr₆₇Ti₃₃ oxide", "nominal_atomic_percent": {"O": 66.67, "Ti": 11.0, "Zr": 22.33}, "how_its_cells_were_made": "The learned potential PET-MAD-S 1.6 cooled 6 melts of about 100 atoms (starting temperature 3500 to 4000 K) at 77 to 87 K/ps, with its pressure corrected to DFT's, to 45% of their starting temperature, and then to 300 K in a few ps. VASP, in r²SCAN+rVV10 without spin, then relaxed each glass's atoms and volume at 0 K. Springs kept the hot anions from pairing. So fast a quench leaves more disorder than a real glass has, and the composition may really crystallise or unmix.", "cell": "Number 5 of 6. One cell's values scatter about the glass's.", "atoms_in_the_cell": {"O": 66, "Ti": 11, "Zr": 22}, "structure": {"method": "A learned potential's quench, last relaxed in r²SCAN+rVV10 by our DFT code.", "cubic_cell_side_angstrom": 10.586, "positions_angstrom": {"O": [[1.38, 9.45, 8.26], [7.87, 5.94, 3.65], [3.58, 7.51, 3.52], [4.6, 2.19, 8.81], [2.53, 3.84, 0.15], [2.35, 9.28, 0.18], [3.04, 1.27, 7.33], [1.09, 4.38, 8.5], [5.91, 7.11, 5.28], [8.95, 3.88, 4.94], [0.05, 8.32, 10.35], [3.48, 4.35, 7.95], [6.46, 4.2, 5.69], [8.82, 8.36, 8.46], [3.1, 2.88, 2.58], [4.68, 1.69, 0.85], [9.39, 0.32, 9.09], [3.73, 9.12, 7.39], [9.23, 3.3, 8.52], [0.45, 7.14, 6.79], [0.59, 3.09, 3.0], [6.73, 6.12, 7.59], [3.65, 6.42, 6.36], [4.86, 9.71, 4.79], [5.95, 2.28, 3.45], [0.55, 5.6, 1.8], [0.7, 1.88, 8.03], [2.17, 0.33, 2.14], [7.65, 10.43, 5.43], [8.61, 1.49, 3.73], [5.31, 4.97, 2.82], [6.92, 8.78, 3.2], [8.29, 2.37, 10.44], [10.42, 1.06, 1.03], [9.12, 9.14, 1.53], [1.71, 9.08, 5.27], [4.38, 7.38, 9.19], [6.31, 9.14, 7.11], [9.14, 5.24, 7.02], [2.41, 5.27, 3.7], [5.71, 1.74, 6.38], [1.12, 4.2, 5.78], [0.17, 3.36, 0.25], [2.62, 6.51, 0.83], [8.5, 7.86, 5.37], [1.4, 8.49, 2.61], [6.59, 3.64, 8.66], [9.96, 9.57, 3.95], [6.72, 0.57, 8.69], [3.85, 3.8, 5.3], [2.15, 1.39, 10.42], [8.8, 6.63, 1.64], [2.72, 0.84, 4.75], [7.24, 6.01, 10.42], [6.23, 3.62, 0.93], [10.09, 9.85, 6.5], [7.11, 0.73, 1.31], [8.61, 3.92, 2.14], [6.75, 8.68, 0.26], [1.77, 6.93, 8.88], [8.68, 1.67, 6.48], [4.28, 10.2, 9.61], [0.42, 1.58, 5.4], [4.53, 9.81, 1.97], [10.47, 6.79, 4.1], [9.77, 6.08, 9.65]], "Ti": [[6.42, 9.0, 5.07], [6.37, 9.69, 1.64], [0.19, 8.1, 8.5], [4.95, 3.07, 2.23], [0.04, 8.22, 5.37], [9.48, 0.45, 4.98], [2.06, 6.7, 2.47], [3.48, 0.19, 0.67], [1.56, 2.6, 1.24], [3.1, 8.64, 9.16], [9.96, 1.95, 9.56]], "Zr": [[4.87, 0.27, 7.7], [7.18, 2.36, 5.07], [10.05, 4.78, 3.34], [10.08, 3.27, 6.69], [8.8, 7.92, 3.19], [8.11, 5.04, 8.81], [2.25, 2.87, 4.45], [7.76, 5.88, 5.69], [0.59, 9.68, 1.22], [7.12, 5.29, 1.75], [2.48, 2.75, 8.87], [8.59, 7.76, 10.54], [8.76, 1.91, 1.74], [5.16, 7.41, 7.38], [1.1, 5.44, 10.41], [8.19, 10.19, 7.62], [5.15, 3.55, 7.19], [3.05, 9.64, 3.66], [1.93, 5.6, 7.14], [6.27, 2.08, 10.08], [4.23, 5.79, 4.41], [1.58, 0.19, 6.55]]}}, "density": {"method": "The volume that VASP's r²SCAN+rVV10 gave after the learned potential's quench.", "known_error": "It was 4% from the measured density (root mean square) in 45 oxide glasses and dense films.", "g_per_cm3": 5.02}, "thermal_conductivity": {"method": "Calculated by the harmonic theory of Allen and Feldman, in r²SCAN+rVV10 without spin, by our plane-wave PAW DFT code. That relaxed the cell's atoms again at its volume, to 0.003 eV/Å, and found its force constants by perturbation theory, at 500 eV and Γ. They were interpolated to 4×4×4 wavevectors, with the long-ranged forces of the Born charges. A mode's diffusivity sums its couplings to the others by the heat flux, and we gave that sum's delta function a Gaussian's standard deviation of 1.2 meV, which is four spacings of the lower half of the modes. The modes have Bose–Einstein statistics, and the structure is frozen at every temperature. Anharmonicity, the long free paths of sound waves, any electrons' heat and a film's interfaces are left out.", "known_error": "It usually reads low, and it failed its check on films. For about 55 bulk oxide glasses at room temperature, it gave a median 0.8 of the measured value, and 0.65 to 1.1 for eight in ten. About a quarter of those were measured as diffusivities, which we multiplied by our own heat capacities. For 19 oxide and nitride films the median was 0.8 too, but that range was 0.5 to 1.6, and it predicted the changes between one laboratory's films no better than assuming none. In–Zn and In–Ga–Zn oxides read 0.45 to 0.75, and no oxide of Hf or Zr could be checked. Other temperatures are nearly unchecked, and the cold values can be much lower still, as Si₃N₄'s was at 100 K.", "cautions": ["Some of these results are doubtful; see the notes after them."], "at_300_k_w_per_m_k": 1.06, "along_x_y_and_z_at_300_k_w_per_m_k": [1.08, 0.999, 1.09], "by_temperature_w_per_m_k": {"100 K": 0.486, "150 K": 0.705, "200 K": 0.865, "250 K": 0.977, "300 K": 1.06, "400 K": 1.16, "500 K": 1.21, "600 K": 1.24}, "notes_on_the_results": {"cautions": ["In this cell, some interpolated modes away from Γ are imaginary, and are left out."]}}, "dielectric_response": {"method": "Perturbation theory in r²SCAN+rVV10 by our DFT code, on a shifted 2×2×2 mesh, with the ions' part from the harmonic modes at Γ. One soft mode can dominate that part in a cell.", "known_error": "These weren't themselves checked against measurements. In 356 oxide cells both constants were a median 2% above those of a method in VASP, whose static constant erred by about 25% against measured oxides. That one was 1.6 to 1.8 times too high for five of nine films with much La or Zr, and only 0.4 to 0.6 of the four highest measured constants, those of Nb₂O₅, SrTa₂O₆, LaLuO₃ and a bismuth borate.", "electronic_dielectric_constant": 4.98, "static_dielectric_constant": 30.5, "mean_born_charges_e": {"O": -2.6, "Ti": 4.89, "Zr": 5.34}}, "run_times": ["r²SCAN+rVV10 relaxation, perturbation theory with a field and Allen–Feldman sums in our DFT code (99 atoms): 595 s on 16 vCPUs (AMD EPYC)."]}